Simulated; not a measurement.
{"formula": "ZnO", "space_group": "P6_3mc", "property": "point defect", "of": {"defect": "C on O's site", "site": ["O", "2b", "1/3", "2/3", 0.9588]}, "method": {"name": "r²SCAN supercell at one k-point, searched from several starting structures in PBEsol, relaxed in VASP, given its energies by single points in our DFT code, corrected for its size, and set against HSE06's band edges", "program": "VASP 6.6.1 for the supercells' structures, with our DFT code for their energies, our DFT code for the band edges and the permittivity, and pydefect 0.10.1 for the correction", "known_error": "Twenty-four acceptors' levels were 0.26 eV from measured ones on average, and mostly too deep; formation energies were 0.5 eV off for Schottky and Frenkel pairs, nearly all in halides, and a like calculation of neutral oxygen vacancies was 0.8 eV off. All those tests but the oxygen vacancies' had VASP's energies for the supercells, and not our DFT code's. The cells weren't relaxed again in our DFT code, which would usually change the energies only slightly. A capture's relaxation and emission peak are more sensitive to that."}, "notes": ["The remaining notes are on the crystal's structure and ground state.", "A crystal with this formula and space group has been made, but this one began from another, predicted structure, and needn't have the same arrangement of atoms.", "The gap of an oxide of Zn, Cd, In or tetravalent Sn in r²SCAN is often half the real one."], "caution": "Some of these results are doubtful; see the notes after them.", "values": {"host_band_gap_eV": 2.44, "stable_charges": null, "transition_levels": [{"charges": "+4/+3", "above_valence_band_eV": 0.79, "below_conduction_band_eV": 1.65}, {"charges": "+3/+2", "above_valence_band_eV": null, "below_conduction_band_eV": null}, {"charges": "+2/+1", "above_valence_band_eV": null, "below_conduction_band_eV": null}, {"charges": "+1/0", "above_valence_band_eV": 1.36, "below_conduction_band_eV": 1.08}, {"charges": "0/-1", "above_valence_band_eV": 2.21, "below_conduction_band_eV": 0.23}], "formation_energy_with_fermi_level_at_valence_band_top_eV": {"+4": -0.41, "+3": 0.38, "+2": null, "+1": 2.87, "0": 4.23, "-1": 6.44, "-2": 9.57}, "formation_energy_with_fermi_level_in_mid_gap_eV": null, "growth_for_these_energies": {"favours_the_defect": "most", "chemical_potentials_from_elements_at_0_K_eV": {"C": 0.0, "O": -3.26}, "in_equilibrium_with": ["elemental C", "elemental Zn"]}, "unpaired_electrons": {"+4": 0, "+3": 1, "+2": 0, "+1": 3, "0": 2, "-1": 1}, "capture_of_a_carrier": {"charge_before": 0, "captures": "hole", "zero_phonon_line_eV": 1.36, "relaxation_energy_eV": null, "mean_phonon_energy_meV": null, "huang_rhys_factor": null, "classical_barrier_to_nonradiative_capture_eV": null, "emission_peak_if_radiative_eV": null, "emission_width_at_300_K_eV": null}}, "structure": {"cell": {"a": 3.224, "c": 15.732}, "sites": [["Zn", "2a", 0, 0, 0], ["Zn", "2b", "1/3", "2/3", 0.1665], ["Zn", "2b", "1/3", "2/3", 0.8333], ["O", "2a", 0, 0, 0.1252], ["O", "2b", "1/3", "2/3", 0.292], ["O", "2b", "1/3", "2/3", 0.9588]], "relaxed_in": "r²SCAN", "starting_structure": "a calculated one from the Open Quantum Materials Database"}, "ground_state": {"method": "r²SCAN", "program": "our DFT code", "energy_above_hull_meV_per_atom": 6, "magnetic_order": "none"}, "notes_on_the_results": {"notes": ["Charges from +4 to −2 were calculated, in a supercell of 108 atoms whose images lie 9.7 Å apart. There, at one mean-value k-point, away from Γ, VASP relaxed 26 defect structures with PBEsol, and then, with r²SCAN, the best at each charge that the defect held. A relaxation stops, often at its first step in the second functional, once it is predicted to gain under 4 meV more in the first or 8 meV in the second, and that gain is counted. One that runs out of steps may have up to 50 meV left. The size correction (after Kumagai and Oba) uses a static permittivity of 9.1 to 9.4 by axis. Of three sites it is on the one that is lowest at a charge of −2, by 0.00 and 0.08 eV in PBEsol. Its other charges were started only there, and on another site its levels may differ.", "Aligned by the mean electrostatic potential, HSE06's valence-band top lies 0.91 eV below r²SCAN's, and its conduction-band bottom 0.37 eV above r²SCAN's, whose gap is 1.16 eV with the supercell's settings. Unless it is said below, a deep level stays put while those edges move, so its depth changes by that edge's shift.", "The formation energies and levels are from single points in our DFT code with r²SCAN, at the same k-point, on the structures that VASP relaxed: the perfect cell's and the defect's at charges of +4, +3, +2, +1, 0, −1 and −2. The elements' energies are our DFT code's too, as the chemical potentials are. The structures, the spins, the orbitals that decide which states count and the relaxation that follows a capture are VASP's. So are r²SCAN's own gap and band edges above.", "At a charge of −1, with one unpaired electron and 42% of the atoms' spin on one C, it has 4 Zn at 1.93 to 1.97 Å, where O had 4 Zn at 1.97 Å. At a charge of 0, with two unpaired electrons and 44% of the atoms' spin on one C, it has 4 Zn at 1.97 to 2.01 Å, where O had 4 Zn at 1.97 Å. At a charge of +1, with three unpaired electrons and 43% of the atoms' spin on one C, it has 4 Zn at 2.05 Å, where O had 4 Zn at 1.97 Å. At a charge of +3, with one unpaired electron and 69% of the atoms' spin on one C, one O and one Zn, it has 1 O at 1.23 Å and 2 Zn at 2.03 to 2.15 Å, where O had 4 Zn at 1.97 Å (of which 2 Zn are now 2.69 to 3.54 Å away), and lies 1.3 Å off the site, and one Zn atom has moved 0.9 Å off its site. At a charge of +4, it has 1 O at 1.16 Å, where O had 4 Zn at 1.97 Å (of which 4 Zn are now 2.34 to 3.80 Å away), and lies 1.6 Å off the site, and one Zn atom has moved 1.4 Å off its site.", "At a charge of 0 the defect can capture a hole from the valence-band top, which frees 1.36 eV. The energy that the atoms then give to phonons is uncertain, since before they move the captured carrier may lie partly in a band, so it isn't given, and nor is what follows from it. Any error in HSE06's gap passes into these energies.", "The closed shell at a charge of +2 came out unstable beside a stable open one, from whose structure it wasn't started. So a lower form or spin of it may have been missed, and its energy and levels aren't settled. That charge may be the lowest in mid-gap, so the energy there isn't settled.", "These numbers aren't settled, and are only for information. The charges that came out stable are +4, +3, +1, 0 and −1. With the Fermi level at the valence-band top, the formation energy came out at 1.76 eV at a charge of +2. Counted from the valence-band top, the runs put the level (+3/+1) at 1.24 eV. In mid-gap the formation energy came out at 4.04 eV.", "O₂ is taken as no richer than at 1000 K and 1 bar, and all else is at 0 K. With the Fermi level less than 0.10 eV above the valence-band top its energy is below zero, so it would form until it had pushed the Fermi level back.", "At a charge of −2, where it isn't stable, the last carriers may be the band's own, which only so small a cell holds near the defect. The size correction reaches 2.3 eV, so the energy at a charge of +4 is less sure. The level (+4/+3) lies inside r²SCAN's own valence band, and would leave the gap if it moved with that edge to HSE06's. The level (0/−1) lies inside r²SCAN's own conduction band, and would leave the gap if it moved with that edge to HSE06's. Its structure at a charge of +2 isn't described here, and may differ by bonds that are broken or made. No charge more positive than +4 was calculated, though it may reach one, so a level may be missing, and the formation energy too high. Each charge's spin was chosen at a k-point that splits degenerate levels, and in PBEsol unless another came close there, so a higher one may be the true one. Only the nearest neighbours are listed, so longer bonds may be left out. HSE06 often makes so wide a gap too narrow, by a few tenths of an eV or, in the widest, by over 2 eV, so levels may lie further from one edge or both than is given, and one just inside the true gap may be missed. The edges' error also passes into the formation energies of charged states, and of those with a shallow or localised carrier.", "The remaining notes are on the crystal's structure and ground state.", "The crystal lies 6 meV per atom above another structure of this formula, a measured one (COD 2300450) in space group P6_3mc too but with its atoms arranged differently."]}, "run_times": {"this_property": ["Our DFT code, r²SCAN single point (12 atoms, 98 k-points): 8 s on 4 vCPUs (AMD EPYC).", "Our DFT code, HSE06 single point (12 atoms, 162 k-points): 40 s on 16 vCPUs (AMD EPYC).", "Our DFT code, r²SCAN single point with band energies (12 atoms, 162 k-points, bands at 4 k-points): 9 s on 4 vCPUs (AMD EPYC).", "Our DFT code, r²SCAN DFPT Γ-point phonons, permittivity and Born charges with their ground state (12 atoms, 200 k-points, 675-point k-mesh for the density and further k-points of its own for the field's response): 90 s on 16 vCPUs (AMD EPYC).", "pydefect, finite-size charge corrections, 32 runs: 2 to 4 s each on 4 vCPUs, summing to 84 s.", "Our DFT code, r²SCAN single point, 8 runs (108 atoms, 1 k-point): from 54 s (charged cell) to 3.9 min (spin-polarised, charged cell) on 4 vCPUs (Intel Xeon), summing to 13 min.", "Its runs, timed or not, include those on the perfect crystal, and any on an element, but not those behind its hull of competing phases."]}}